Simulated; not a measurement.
{"formula": "SnTeO4", "space_group": "Pnc2", "property": "infrared spectrum", "method": {"name": "r²SCAN, from the harmonic vibrations at Γ and the Born charges", "program": "dft", "known_error": "In our tests of r²SCAN on 200 measured infrared and Raman lines of 41 crystals, half of the frequencies were within 1.6% and nine in ten within 7%, soft ones worst, but no intensity was compared with a measurement."}, "notes": ["By symmetry, the optical modes are 8A2, seen in Raman spectra alone; and 7A1 + 9B1 + 9B2, seen in both Raman and infrared spectra.", "Only a few kinds of bond are examined in naming a mode's motion, so it may also stretch others.", "The lines are at their harmonic, transverse frequencies, and a negative one is imaginary. Stability away from Γ wasn't calculated. Intensities are areas, averaged over directions and for a mole of the formula as it's written. A relative one has the largest as 100, and is null where symmetry forbids the line. Brackets give the direction of the field that is absorbed. Only the main shares of the kinetic energy are given.", "The values leave out spin–orbit coupling.", "The remaining notes are on the crystal's structure and ground state.", "The gap in r²SCAN is typically 20 to 30% too narrow, by our tests."], "caution": "Some of these results are doubtful; see the notes after them.", "values": {"infrared_active_lines": 25, "strongest_line_cm-1": null, "as_calculated_for_the_unstable_structure": {"strongest_line_cm-1": 409, "its_intensity_km_per_mol": 1095, "total_intensity_km_per_mol": 6650, "highest_polar_longitudinal_frequency_cm-1": 696, "lines": [{"frequency_cm-1": -99, "symmetry": "B2 (∥ b)", "relative_intensity": 31, "raman_active": true, "kinetic_energy": "O 65%, Te 19%, Sn 16%"}, {"frequency_cm-1": 85, "symmetry": "B1 (∥ a)", "relative_intensity": 30, "raman_active": true, "kinetic_energy": "Te 60%, Sn 23%, O 17%"}, {"frequency_cm-1": 104, "symmetry": "B2 (∥ b)", "relative_intensity": 1, "raman_active": true, "kinetic_energy": "Te 78%"}, {"frequency_cm-1": 133, "symmetry": "B1 (∥ a)", "relative_intensity": 0, "raman_active": true, "kinetic_energy": "O 68%, Sn 32%"}, {"frequency_cm-1": 141, "symmetry": "B1 (∥ a)", "relative_intensity": 20, "raman_active": true, "kinetic_energy": "O 93%"}, {"frequency_cm-1": 142, "symmetry": "A1 (∥ c)", "relative_intensity": 3, "raman_active": true, "kinetic_energy": "Sn 49%, Te 36%, O 15%"}, {"frequency_cm-1": 162, "symmetry": "A2", "relative_intensity": null, "raman_active": true, "kinetic_energy": "Te 45%, Sn 44%"}, {"frequency_cm-1": 172, "symmetry": "B2 (∥ b)", "relative_intensity": 4, "raman_active": true, "kinetic_energy": "Te 39%, Sn 34%, O 27%"}, {"frequency_cm-1": 200, "symmetry": "B2 (∥ b)", "relative_intensity": 15, "raman_active": true, "kinetic_energy": "Sn 70%, O 20%"}, {"frequency_cm-1": 235, "symmetry": "B1 (∥ a)", "relative_intensity": 55, "raman_active": true, "kinetic_energy": "Te 50%, O 41%"}, {"frequency_cm-1": 238, "symmetry": "A1 (∥ c)", "relative_intensity": 0, "raman_active": true, "kinetic_energy": "O 89%"}, {"frequency_cm-1": 246, "symmetry": "A2", "relative_intensity": null, "raman_active": true, "kinetic_energy": "Te 48%, Sn 46%"}, {"frequency_cm-1": 270, "symmetry": "B2 (∥ b)", "relative_intensity": 18, "raman_active": true, "kinetic_energy": "O 91%"}, {"frequency_cm-1": 282, "symmetry": "A1 (∥ c)", "relative_intensity": 56, "raman_active": true, "kinetic_energy": "O 85%"}, {"frequency_cm-1": 283, "symmetry": "B1 (∥ a)", "relative_intensity": 0, "raman_active": true, "kinetic_energy": "Sn 47%, O 27%, Te 26%"}, {"frequency_cm-1": 300, "symmetry": "A2", "relative_intensity": null, "raman_active": true, "kinetic_energy": "O 100%"}, {"frequency_cm-1": 303, "symmetry": "B2 (∥ b)", "relative_intensity": 45, "raman_active": true, "kinetic_energy": "O 87%"}, {"frequency_cm-1": 326, "symmetry": "B1 (∥ a)", "relative_intensity": 43, "raman_active": true, "kinetic_energy": "O 62%, Sn 31%"}, {"frequency_cm-1": 330, "symmetry": "A2", "relative_intensity": null, "raman_active": true, "kinetic_energy": "O 91%"}, {"frequency_cm-1": 396, "symmetry": "A1 (∥ c)", "relative_intensity": 6, "raman_active": true, "kinetic_energy": "O 99%", "motion": "stretches Sn–O"}, {"frequency_cm-1": 409, "symmetry": "B2 (∥ b)", "relative_intensity": 100, "raman_active": true, "kinetic_energy": "O 90%", "motion": "stretches Te–O"}, {"frequency_cm-1": 428, "symmetry": "B1 (∥ a)", "relative_intensity": 28, "raman_active": true, "kinetic_energy": "O 85%", "motion": "stretches Sn–O"}, {"frequency_cm-1": 438, "symmetry": "A2", "relative_intensity": null, "raman_active": true, "kinetic_energy": "O 100%", "motion": "stretches Te–O"}, {"frequency_cm-1": 452, "symmetry": "A1 (∥ c)", "relative_intensity": 85, "raman_active": true, "kinetic_energy": "O 95%", "motion": "stretches Te–O and Sn–O"}, {"frequency_cm-1": 481, "symmetry": "A2", "relative_intensity": null, "raman_active": true, "kinetic_energy": "O 97%", "motion": "stretches Sn–O"}, {"frequency_cm-1": 554, "symmetry": "B2 (∥ b)", "relative_intensity": 5, "raman_active": true, "kinetic_energy": "O 96%", "motion": "stretches Sn–O"}, {"frequency_cm-1": 557, "symmetry": "A1 (∥ c)", "relative_intensity": 0, "raman_active": true, "kinetic_energy": "O 98%", "motion": "stretches Sn–O"}, {"frequency_cm-1": 564, "symmetry": "B1 (∥ a)", "relative_intensity": 8, "raman_active": true, "kinetic_energy": "O 94%", "motion": "stretches Sn–O"}, {"frequency_cm-1": 599, "symmetry": "B1 (∥ a)", "relative_intensity": 32, "raman_active": true, "kinetic_energy": "O 93%", "motion": "stretches Te–O"}, {"frequency_cm-1": 624, "symmetry": "B2 (∥ b)", "relative_intensity": 2, "raman_active": true, "kinetic_energy": "O 95%", "motion": "stretches Sn–O"}, {"frequency_cm-1": 632, "symmetry": "A1 (∥ c)", "relative_intensity": 18, "raman_active": true, "kinetic_energy": "O 98%", "motion": "stretches Sn–O and Te–O"}, {"frequency_cm-1": 644, "symmetry": "A2", "relative_intensity": null, "raman_active": true, "kinetic_energy": "O 100%", "motion": "stretches Sn–O"}, {"frequency_cm-1": 673, "symmetry": "A2", "relative_intensity": null, "raman_active": true, "kinetic_energy": "O 94%", "motion": "stretches Te–O"}]}}, "structure": {"cell": {"a": 5.33, "b": 5.251, "c": 5.706}, "sites": [["Sn", "2a", 0, 0, 0], ["Te", "2b", 0.5, 0, 0.3331], ["O", "4c", 0.165, 0.2403, 0.2724], ["O", "4c", 0.3206, 0.6827, 0.5883]], "relaxed_in": "r²SCAN", "starting_structure": "a calculated one from the Alexandria database"}, "ground_state": {"method": "r²SCAN", "program": "dft", "energy_above_hull_meV_per_atom": 119, "magnetic_order": "none"}, "notes_on_the_results": {"notes": ["The second strongest line, at 452 cm⁻¹, is 85% as strong as the strongest, so a small error could make them change places. No line or strength counts as a value, since the structure is unstable.", "The Born charges, as means over directions and each element's atoms, are 4.48 for Sn, 5.42 for Te and −2.48 for O. A line's dipole needn't follow from the mean Born charges, since their principal values run from 3.66 to 5.50 for Sn and from −4.00 to −1.09 for O.", "An imaginary frequency means that in r²SCAN the crystal would distort along that vibration. Moving the atoms along the vibration at 99i cm⁻¹ would lower the space group to Pc."]}, "run_times": {"this_property": ["r²SCAN DFPT Γ-point phonons, permittivity and Born charges with their ground state (12 atoms, 96 k-points, further k-points of its own for the field's response): 67 s on 16 vCPUs (Intel Xeon)."]}}